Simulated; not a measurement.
{"formula": "CoPd4Ag", "space_group": "P4/mmm", "property": "Bader charges", "method": {"name": "r²SCAN, with Bader's analysis of the density", "program": "our DFT code", "known_error": "In our tests on over 100 crystals, our DFT code's and VASP's mean charges of an element differed by 0.01 e in the median, and by about 0.3 e at most, in perchlorates, where our DFT code's match a calculation with all the electrons."}, "notes": ["Sites are numbered by element in the order of the structure's list, and are given only where an element's atoms differ by 0.05 e or more.", "A Bader charge is not an oxidation state: in a salt it's usually smaller, and in an alloy it also counts how the atoms share the space.", "Our own script averages the atoms' charges, and gives any maximum of the density on a bond between two like atoms of a non-metal or metalloid to those atoms.", "Electrons between the atoms, as in an electride, count as an atom's unless the density has a maximum there.", "The remaining notes are on the crystal's structure and ground state.", "r²SCAN puts the magnetic metals Cr, Fe and Co too low in energy beside many of their compounds, so one that has been made can seem unstable, most of all where that element is among its competing phases.", "r²SCAN can give a metal moments that are too large, or that the real one lacks, and can choose the wrong order."], "caution": "The crystal's structure or ground state is in some doubt; see the notes after the results.", "structure": {"cell": {"a": 2.741, "c": 11.76}, "sites": [["Co", "1a", 0, 0, 0], ["Pd", "2g", 0, 0, 0.3221], ["Pd", "2h", 0.5, 0.5, 0.1495], ["Ag", "1d", 0.5, 0.5, 0.5]], "relaxed_in": "r²SCAN", "starting_structure": "a calculated one from the Alexandria database"}, "values": {"mean_charges_e": {"Co": 0.51, "Pd": -0.16, "Ag": 0.13}, "charges_of_unlike_sites_e": {"Pd1": -0.09, "Pd2": -0.23}, "mean_basin_volumes_Å3": {"Co": 10.7, "Pd": 15.6, "Ag": 15.3}}, "ground_state": {"method": "r²SCAN", "program": "our DFT code", "energy_above_hull_meV_per_atom": 13, "magnetic_order": "antiferromagnetic", "kind_of_order_is_decided_in_this_method": false}, "notes_on_the_results": {"notes": ["The remaining notes are on the crystal's structure and ground state.", "The magnetic order is undecided, since the lowest states are too close to rank with confidence."]}, "run_times": {"this_property": ["Our DFT code, r²SCAN single point with Bader charges (12 atoms, 648 k-points, spin-polarised): 40 s on 16 vCPUs (AMD EPYC)."]}}